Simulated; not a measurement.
{"formula": "C6H4AgNO2", "space_group": "P2_1/c", "property": "effective masses", "method": {"name": "r²SCAN+rVV10 without spin–orbit coupling or phonons, as the bare bands' conductivity masses, averaged over each edge's carriers at 300 K", "program": "The DFT code and BoltzTraP2 26.3.1"}, "notes": ["A carrier's mass is the harmonic mean over directions.", "The distance to the next band is the least at one k-point, among the states within 0.1 eV of the edge.", "A density-of-states mass gives the effective density of states at 300 K, and can lie under the conductivity mass where a band isn't parabolic.", "Values are capped at 50 mₑ. A heavier mass is only rough, and the interpolation's noise can make it far too light.", "Coordinates of k are in the reciprocal axes of the conventional cell.", "The remaining notes are on the crystal's structure and ground state.", "r²SCAN+rVV10 puts Cu's and Ag's filled d levels too high, so such a compound's gap is typically 0.6 to 1.1 eV too narrow, and can close."], "caution": "Some of these results are doubtful; see the notes after them.", "structure": {"cell": {"a": 3.553, "b": 10.908, "c": 14.202, "beta": 91.43}, "sites": [["Ag", "4e", 0.1522, 0.016, 0.4007], ["C", "4e", 0.1415, 0.5263, 0.3104], ["C", "4e", 0.2732, 0.6977, 0.2219], ["C", "4e", 0.2815, 0.5809, 0.3919], ["C", "4e", 0.4204, 0.2373, 0.5255], ["C", "4e", 0.4118, 0.7412, 0.8008], ["C", "4e", 0.4182, 0.7001, 0.3878], ["O", "4e", 0.2775, 0.2002, 0.9616], ["O", "4e", 0.4367, 0.1195, 0.5264], ["N", "4e", 0.1367, 0.5829, 0.2264], ["H", "4e", 0.0304, 0.0662, 0.8126], ["H", "4e", 0.2691, 0.7402, 0.1529], ["H", "4e", 0.2786, 0.5306, 0.4574], ["H", "4e", 0.4793, 0.1488, 0.7057]], "relaxed_in": "r²SCAN+rVV10", "starting_structure": "a measured one from the Crystallography Open Database"}, "values": {"electron_mass_mₑ": 3.3, "electron_masses_by_direction_mₑ": {"at 2° from the normal to the bc plane": 1.9, "along b": 2.7, "at 2° from c": 36}, "electron_density_of_states_mass_mₑ": 3.9, "effective_density_of_conduction_states_at_300_K_per_cm3": 1.9e+20, "conduction_bottom_at": "zone-boundary point k = (0.5, 0, 0)", "distance_to_the_next_conduction_band_eV": 0.0, "hole_mass_mₑ": 25, "hole_masses_by_direction_mₑ": {"at 11° from the normal to the bc plane": 13, "along b": 37, "at 11° from c": "over 50"}, "hole_density_of_states_mass_mₑ": 11, "effective_density_of_valence_states_at_300_K_per_cm3": 8.9e+20, "valence_top_at": "zone-boundary point k = (0.5, 0, 0)", "distance_to_the_next_valence_band_eV": 0.0}, "ground_state": {"method": "r²SCAN+rVV10", "program": "dft", "energy_above_hull_meV_per_atom": 268, "magnetic_order": "none"}, "notes_on_the_results": {"notes": ["Holes, whose edge lies at the zone-boundary point k = (0.5, 0, 0): 13.3 mₑ at 11° from the normal to the bc plane, 37.3 along b and 53 at 11° from c, with a harmonic mean of 24.8. Their density-of-states mass, with all bands and valleys, is 10.8 mₑ. At the edge's own wavevector, the next band lies 0.04 eV lower. Among the states within 0.1 eV of the edge, that vertical distance falls to zero."], "on_the_method": {"known_error": "We have no test on bands as narrow as its electrons' and holes', whose masses depend strongly on the functional, and whose real carriers often hop as small polarons."}}, "run_times": {"this_property": ["r²SCAN+rVV10 single point with band energies, 5 runs (56 atoms, 20 k-points): from 17 s (bands at 38 k-points) to 65 s (bands at 320 k-points) on 16 vCPUs (AMD EPYC), summing to 3.4 min.", "BoltzTraP2, band interpolation and Boltzmann transport (56 atoms, 10 bands, 253 irreducible k-points): 6 s on 4 vCPUs (AMD EPYC).", "Together these used 55 vCPU-minutes."]}}